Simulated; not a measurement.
{"formula": "Mg2Au3Al2", "space_group": "C2/m", "property": "Bader charges", "method": {"name": "r²SCAN, with Bader's analysis of the density", "program": "our DFT code", "known_error": "In our tests on over 100 crystals, our DFT code's and VASP's mean charges of an element differed by 0.01 e in the median, and by about 0.3 e at most, in perchlorates, where our DFT code's match a calculation with all the electrons."}, "notes": ["Sites are numbered by element in the order of the structure's list, and are given only where an element's atoms differ by 0.05 e or more.", "A Bader charge is not an oxidation state: in a salt it's usually smaller, and in an alloy it also counts how the atoms share the space.", "Our own script averages the atoms' charges, and gives any maximum of the density on a bond between two like atoms of a non-metal or metalloid to those atoms.", "Electrons between the atoms, as in an electride, count as an atom's unless the density has a maximum there.", "The values leave out spin–orbit coupling."], "values": {"mean_charges_e": {"Mg": 1.61, "Au": -2.21, "Al": 1.71}, "charges_of_unlike_sites_e": {"Au1": -1.79, "Au2": -2.42}, "mean_basin_volumes_Å3": {"Mg": 5.8, "Au": 32.2, "Al": 9.2}}, "structure": {"cell": {"a": 7.835, "b": 4.527, "c": 7.617, "beta": 110.28}, "sites": [["Mg", "4i", 0.3803, 0, 0.1386], ["Au", "2a", 0, 0, 0], ["Au", "4i", 0.2392, 0, 0.7232], ["Al", "4i", 0.1265, 0, 0.3732]], "relaxed_in": "r²SCAN", "starting_structure": "a calculated one from the Alexandria database"}, "ground_state": {"method": "r²SCAN", "program": "our DFT code", "energy_above_hull_meV_per_atom": 69, "magnetic_order": "none"}, "notes_on_the_results": {"notes": ["The remaining notes are on the crystal's structure and ground state.", "The crystal's structure is within 0.1 Å of space group R-3m.", "The crystal's relaxation began in space group P-1 with 7 atoms in the primitive cell, and ended within 0.03 Å of the higher symmetry of space group C2/m."]}, "run_times": {"this_property": ["Our DFT code, r²SCAN single point with Bader charges (7 atoms, 792 k-points): 11 s on 16 vCPUs (AMD EPYC)."]}}